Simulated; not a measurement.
{"formula": "Ti6PtZn", "space_group": "Pm-3", "property": "plasma frequency and Fermi velocity", "method": {"name": "r²SCAN", "program": "The DFT code and BoltzTraP2 26.3.1", "known_error": "In our tests on 28 metals, its plasma frequencies missed the measured ones by 13% in the median and were mostly too high, most of all in the magnets Fe and FeSn, at 1.7 and 2.6 times the measured."}, "notes": ["BoltzTraP2 interpolated the bands from 980 irreducible k-points. The sums over the Fermi surface are at 300 K, without spin–orbit coupling. The plasma frequency is Drude's, unscreened. All electrons are taken to have one mean free path λ, which isn't calculated. Correlations that make electrons heavier are left out.", "These are the figures of the magnetic order that is given, and can change much with that order."], "caution": "The crystal's structure or ground state is in some doubt; see the notes after the results.", "structure": {"cell": {"a": 5.038}, "sites": [["Ti", "6f", 0.2507, 0, 0.5], ["Pt", "1a", 0, 0, 0], ["Zn", "1b", 0.5, 0.5, 0.5]], "relaxed_in": "r²SCAN", "starting_structure": "a calculated one from the Open Quantum Materials Database"}, "values": {"plasma_frequency_eV": 2.06, "rms_fermi_velocity_1e5_m_per_s": 1.56, "resistivity_times_mean_free_path_1e-16_ohm_m2": 19.9}, "ground_state": {"method": "r²SCAN", "program": "dft", "energy_above_hull_meV_per_atom": 14, "magnetic_order": "antiferromagnetic"}, "notes_on_the_results": {"notes": ["On their own k-mesh, these sums have 1.06 states per eV and atom at the Fermi level.", "The remaining notes are on the crystal's structure and ground state.", "DFT often gives a metal weak moments that the real one lacks, so this one's may not be real.", "In its magnetic order, a distortion strains the crystal by up to 0.2% and shifts atoms by up to 0.01 Å, which is averaged out in the structure that is given."]}, "run_times": {"this_property": ["r²SCAN single point with band energies, 8 runs (16 atoms, 432 k-points, spin-polarised): from 35 s (bands at 56 k-points) to 1.7 min (bands at 320 k-points) on 16 vCPUs (AMD EPYC), summing to 9.5 min.", "BoltzTraP2, band interpolation and Boltzmann transport, 4 runs (16 atoms, 20 bands): from 7 s (56 irreducible k-points) to 10 s (980 irreducible k-points) on 4 vCPUs (AMD EPYC), summing to 31 s.", "Together these used 2.6 vCPU-hours."]}}